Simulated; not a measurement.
{"formula": "Na2LiCoF6", "space_group": "I4/m", "property": "refractive index and optical absorption", "method": {"name": "r²SCAN+U by independent particles, moved to HSE06's gap, without excitons, local fields, phonons or spin–orbit coupling", "program": "dft"}, "notes": ["The onsets share the error of HSE06's gap. In our tests on eight compounds of Cr, Fe, Co or Ni without moments, HSE06's gap was always wider than the measured one, by 0.5 to 2.3 eV, about as much as it lay above plain r²SCAN's.", "Coordinates of k are in the reciprocal axes of the conventional cell.", "The remaining notes are on the crystal's structure and ground state.", "In a compound of low-spin Fe, Co or Ni without moments, the gap in r²SCAN+U can be too wide as well as too narrow."], "caution": "Some of these results are doubtful; see the notes after them.", "structure": {"cell": {"a": 5.256, "c": 7.614}, "sites": [["Na", "4d", 0, 0.5, 0.25], ["Li", "2a", 0, 0, 0], ["Co", "2b", 0, 0, 0.5], ["F", "4e", 0, 0, 0.2589], ["F", "8h", 0.2008, 0.3195, 0]], "relaxed_in": "r²SCAN+U (U = 2.3 eV on Co)", "starting_structure": "a calculated one from the Open Quantum Materials Database"}, "values": {"refractive_index_at_long_wavelengths": 1.49, "electronic_permittivity": 2.23, "refractive_index_at_589_nm": 1.51, "refractive_index_at_589_nm_by_polarisation": {"across c": 1.51, "along c": 1.5}, "birefringence_at_long_wavelengths": 0.005, "birefringence_at_589_nm": 0.006, "abbe_number": 50, "onset_of_direct_absorption_at_1_per_μm_eV": 5.39, "onset_above_band_gap_eV": 0.12, "onset_of_direct_absorption_at_10_per_μm_eV": 6.8, "direct_absorption_at_589_nm_per_μm": 0, "efficiency_of_an_ideal_solar_cell_0.5_μm_thick_by_direct_absorption_percent": 0.0}, "ground_state": {"method": "r²SCAN+U", "program": "dft", "energy_above_hull_meV_per_atom": 13, "magnetic_order": "none"}, "notes_on_the_results": {"notes": ["The shift to HSE06's gap, of 1.60 eV, is probably set by d or f levels. It would then be false for the other transitions, and this spectrum far from the real one.", "Every transition is moved up by 1.60 eV, which makes the least direct gap 5.32 eV, as in HSE06. The band gap in HSE06 is 5.27 eV, and without phonons nothing is absorbed between the two.", "The transition across r²SCAN+U's least direct gap, at the zone-boundary point k = (0.5, 0.5, 0), is forbidden or nearly so: its Kane energy 2|p|²/m is under 0.01 eV. No transition at that point up to 3.0 eV higher has a mean Kane energy of 1 eV.", "The polarisations' onsets lie close together: their spread, from where one reaches 1 per μm to where all do, is 0.07 eV.", "Up to 12 eV, the mean ε₂, smoothed by 0.1 eV, has peaks of 0.30 at 5.7 eV, 2.9 at 7.2 eV and 4.0 at 8.7 eV.", "If this gap lies between the filled and the empty d levels of Co, HSE06 may overstate it, since in pyrite it sets such levels over 1 eV farther apart than GW does (Zhang and Jiang, 2021, Front. Chem. 9, 747972). The onsets would then be too high, and the index too low.", "The remaining notes are on the crystal's structure and ground state.", "The crystal's relaxation began in space group Fm-3m with 10 atoms in the primitive cell, and didn't keep that symmetry."], "on_the_method": {"known_error": "In our test on pyrite, in which so large a shift was set by d levels, this method put the edge of absorption over 1 eV too high."}}, "run_times": {"this_property": ["HSE06 single point with band energies (10 atoms, 48 k-points, bands at 6 k-points): 12 s on 16 vCPUs (Intel Xeon).", "r²SCAN+U single point with independent-particle optics (10 atoms, 7×7×7 k-mesh, 71 bands, k·p interpolation between the k-points): 63 s on 4 vCPUs (Intel Xeon).", "r²SCAN+U single point with independent-particle optics (10 atoms, 7×7×7 k-mesh, 1 k-point for the optics, 22 empty bands): 44 s on 4 vCPUs (Intel Xeon).", "Together these used 10 vCPU-minutes."]}}